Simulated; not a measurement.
{"formula": "CrPS4", "space_group": "P-1", "property": "refractive index and optical absorption", "method": {"name": "r²SCAN+rVV10 by independent particles, moved to HSE06's gap, without excitons, local fields, phonons or spin–orbit coupling", "program": "dft", "known_error": "We have no test on magnets, and in our tests on 54 other crystals with direct gaps over 1.2 eV, it missed the refractive index measured below the gap by 3% on average."}, "notes": ["In a magnet one shift for all transitions is crude, and those within an ion's own shell, which colour many such crystals, are missing. Local fields would lower the index and the absorption most for light polarised perpendicular to its chains.", "HSE06 can open a false gap in a magnetic chalcogenide, pnictide or intermetallic compound of V, Cr, Fe, Co or Ni that is really a metal, or make a real gap far too wide: in one of our tests three times the measured one.", "The onsets share the error of HSE06's gap. In our tests on 44 magnetic insulators of 3d metals, HSE06 missed the measured gap, mostly an edge of absorption, by 0.7 eV on average, and was usually too wide.", "The remaining notes are on the crystal's structure and ground state.", "Without a U, the gap in r²SCAN+rVV10 of a compound with moments on an open d shell can be several times too narrow.", "r²SCAN+rVV10 can choose the wrong magnetic order, or give one to a crystal that really has none."], "values": {"refractive_index_at_long_wavelengths": 2.45, "electronic_permittivity": 5.98, "refractive_index_at_589_nm": 2.63, "refractive_index_at_589_nm_by_polarisation": {"at 42° from b": 2.29, "at 47° from c": 2.65, "at 3° from a": 2.93}, "birefringence_at_long_wavelengths": 0.486, "birefringence_at_589_nm": 0.639, "abbe_number": null, "onset_of_direct_absorption_at_1_per_μm_eV": 2.63, "onset_above_band_gap_eV": 0.3, "onset_of_direct_absorption_at_10_per_μm_eV": 3.05, "direct_absorption_at_589_nm_per_μm": 0, "efficiency_of_an_ideal_solar_cell_0.5_μm_thick_by_direct_absorption_percent": 8.5}, "structure": {"cell": {"a": 5.846, "b": 6.639, "c": 6.848, "alpha": 85.11, "beta": 80.77, "gamma": 89.89}, "sites": [["Cr", "2i", 0.2273, 0.3811, 0.1218], ["P", "2i", 0.2915, 0.7191, 0.7781], ["S", "2i", 0.0601, 0.7358, 0.5916], ["S", "2i", 0.0755, 0.7237, 0.0529], ["S", "2i", 0.4375, 0.0917, 0.247], ["S", "2i", 0.4524, 0.4377, 0.7838]], "relaxed_in": "r²SCAN+rVV10", "starting_structure": "a calculated one from the Alexandria database"}, "ground_state": {"method": "r²SCAN+rVV10", "program": "dft", "energy_above_hull_meV_per_atom": 48, "magnetic_order": "antiferromagnetic"}, "notes_on_the_results": {"notes": ["Every transition is moved up by 0.89 eV, which makes the least direct gap 2.62 eV, as in HSE06. The band gap in HSE06 is 2.33 eV, and without phonons nothing is absorbed between the two.", "The transition across r²SCAN+rVV10's least direct gap is weak: its Kane energy 2|p|²/m is 0.09 eV, as a mean over polarisations. The first transition at that point whose mean Kane energy is 1 eV or more lies 2.63 eV higher.", "Some polarisation reaches 1 per μm at 2.62 eV, and at 2.75 eV all of them do, a spread of 0.13 eV. The first polarisation lies at 46° from c and the last at 35° from c, 81° apart.", "Up to 10 eV, the mean ε₂, smoothed by 0.1 eV, has peaks of 4.6 at 3.6 eV, 6.3 at 5.1 eV, 6.9 at 6.1 eV and 5.3 at 8.0 eV.", "The mean index rises by 0.2299 from 656 to 486 nm, for an Abbe number of 7.1, which doesn't count, since the crystal absorbs at or near those wavelengths.", "Sunlight (AM1.5G) offers 8.6 mA/cm² above the band gap of 2.33 eV, of which a film 500 nm thick on a mirror, with no reflection at its front, absorbs 4.6 by direct transitions. With only the radiative loss of a perfect absorber with that gap, a film's efficiency would be 8.5%.", "The remaining notes are on the crystal's structure and ground state.", "The crystal lies 48 meV per atom above another structure of this formula, in space group C2/m."]}, "run_times": {"this_property": ["HSE06 single point with band energies (24 atoms, 16 k-points, bands at 7 k-points, spin-polarised): 33 s on 32 vCPUs (AMD EPYC).", "r²SCAN+rVV10 single point with independent-particle optics (24 atoms, 80 k-points, 40-point k-mesh for the optics, 204 bands, k·p interpolation between the k-points, spin-polarised): 81 s on 16 vCPUs (AMD EPYC).", "r²SCAN+rVV10 single point with independent-particle optics (24 atoms, 80 k-points, 1 k-point for the optics, 60 empty bands, spin-polarised): 58 s on 16 vCPUs (AMD EPYC).", "Together these used 55 vCPU-minutes."]}}